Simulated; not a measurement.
{"formula": "RhTaO4", "space_group": "I4_1md", "property": "refractive index and optical absorption", "method": {"name": "r²SCAN by independent particles, moved to HSE06's gap, without excitons, local fields, phonons or spin–orbit coupling", "program": "dft"}, "notes": ["If this gap lies between the filled and the empty d levels of Rh, excitations within that shell can absorb light far below it.", "The onsets share the error of HSE06's gap. In our tests on 13 compounds of Ru, Rh or Os without moments, to which it gave under 2.3 eV, HSE06's gap was always wider than the measured one, by 0.35 eV on average.", "Coordinates of k are in the reciprocal axes of the conventional cell.", "The remaining notes are on the crystal's structure and ground state.", "In our tests on compounds of Rh, Ir, Pd, Pt or Au with oxygen or a halogen, the gap in r²SCAN was typically 30 to 50% narrower than HSE06's, which may itself be too wide."], "caution": "Some of these results are doubtful; see the notes after them.", "structure": {"cell": {"a": 6.681, "c": 6.031}, "sites": [["Rh", "4a", 0, 0, 0], ["Ta", "4a", 0, 0, 0.4871], ["O", "8b", 0, 0.1972, 0.7416], ["O", "8b", 0, 0.2016, 0.2599]], "relaxed_in": "r²SCAN", "starting_structure": "a calculated one from the Materials Project"}, "values": {"refractive_index_at_long_wavelengths": 2.51, "electronic_permittivity": 6.29, "refractive_index_at_589_nm": 2.65, "refractive_index_at_589_nm_by_polarisation": {"across c": 2.63, "along c": 2.7}, "birefringence_at_long_wavelengths": 0.071, "birefringence_at_589_nm": 0.063, "abbe_number": 12, "onset_of_direct_absorption_at_1_per_μm_eV": 2.91, "onset_above_band_gap_eV": 0.17, "onset_of_direct_absorption_at_10_per_μm_eV": 3.29, "direct_absorption_at_589_nm_per_μm": 0, "efficiency_of_an_ideal_solar_cell_0.5_μm_thick_by_direct_absorption_percent": 5.5}, "ground_state": {"method": "r²SCAN", "program": "dft", "energy_above_hull_meV_per_atom": 12, "magnetic_order": "none"}, "notes_on_the_results": {"notes": ["The shift to HSE06's gap, of 1.41 eV, is probably set by d or f levels. It would then be false for the other transitions, and this spectrum far from the real one.", "Every transition is moved up by 1.41 eV, which makes the least direct gap 2.77 eV, as in HSE06. The band gap in HSE06 is 2.74 eV, and without phonons nothing is absorbed between the two.", "The transition across r²SCAN's least direct gap, at a point near k = (0, 0, 0.73), is forbidden or nearly so: its Kane energy 2|p|²/m is under 0.01 eV. No transition at that point up to 3.0 eV higher has a mean Kane energy of 1 eV.", "Some polarisation reaches 1 per μm at 2.88 eV, and at 3.04 eV all of them do, a spread of 0.16 eV. By axis, it is first reached at 2.88 eV across c and 3.04 eV along c.", "Up to 10 eV, the mean ε₂, smoothed, has peaks of 2.9 at 3.4 eV, 6.2 at 5.0 eV and 8.9 at 7.0 eV.", "Sunlight (AM1.5G) offers 3.6 mA/cm² above the band gap of 2.74 eV, of which a film 500 nm thick on a mirror, with no reflection at its front, absorbs 2.5. With only the radiative loss of a perfect absorber with that gap, a film's efficiency would be 5.5%. That is as uncertain as the absorption near the edge.", "The shift exceeds the gap that it corrects, so the strength of the absorption near the edge is uncertain.", "The remaining notes are on the crystal's structure and ground state.", "The crystal lies 12 meV per atom above another structure of this formula, one from our own calculations in space group P-42_1m."], "on_the_method": {"known_error": "In our test on pyrite, in which so large a shift was set by d levels, this method put the edge of absorption over 1 eV too high."}}, "run_times": {"this_property": ["HSE06 single point with band energies (12 atoms, 5×5×5 k-mesh, bands at 6 k-points): 38 s on 16 vCPUs (AMD EPYC).", "r²SCAN single point with independent-particle optics, 2 runs (12 atoms, 5×5×5 k-mesh): 12 s (1 k-point for the optics, 36 empty bands) and 77 s (52 empty bands) on 4 vCPUs (AMD EPYC).", "Together these used 16 vCPU-minutes."]}}